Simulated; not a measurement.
{"formula": "AgVO3", "space_group": "Cm", "property": "large polarons", "method": {"name": "r²SCAN, by Fröhlich's model and Feynman's solution of it, from the band masses, the Born charges and the vibrations at Γ", "program": "dft", "known_error": "In our tests on six simple semiconductors and halides, the electrons' coupling lay within 20% of the value that follows from measurements in five (listed by Devreese, arXiv:cond-mat/0004497) and was half of it in CuCl (whose measured phonon we took from memory), and holes, edges of d or f bands and compounds of Pb, Bi or Po weren't tested."}, "notes": ["Masses are in electron masses, at the polar phonons' energy from each band edge, and α is the Fröhlich coupling. The model leaves out short-range forces, which can trap a carrier whatever its α.", "Here k is in the reciprocal vectors of the cell that is given.", "The remaining notes are on the crystal's structure and ground state.", "r²SCAN puts Cu's and Ag's filled d levels too high, so such a compound's gap is typically 0.8 to 1.5 eV too narrow, and can close."], "caution": "Some of these results are doubtful; see the notes after them.", "structure": {"cell": {"a": 18.106, "b": 3.553, "c": 8.012, "beta": 104.64}, "sites": [["Ag", "2a", 0, 0, 0], ["Ag", "2a", 0.0988, 0, 0.7311], ["Ag", "2a", 0.2973, 0, 0.9079], ["Ag", "2a", 0.5508, 0, 0.3697], ["V", "2a", 0.2294, 0, 0.4303], ["V", "2a", 0.4205, 0, 0.6383], ["V", "2a", 0.6772, 0, 0.0944], ["V", "2a", 0.8719, 0, 0.3021], ["O", "2a", 0.1428, 0, 0.4645], ["O", "2a", 0.2005, 0, 0.1529], ["O", "2a", 0.2894, 0, 0.6247], ["O", "2a", 0.3601, 0, 0.3651], ["O", "2a", 0.4279, 0, 0.8517], ["O", "2a", 0.5129, 0, 0.6302], ["O", "2a", 0.5852, 0, 0.104], ["O", "2a", 0.6712, 0, 0.8814], ["O", "2a", 0.7389, 0, 0.3607], ["O", "2a", 0.8126, 0, 0.1024], ["O", "2a", 0.8989, 0, 0.575], ["O", "2a", 0.9587, 0, 0.27]], "relaxed_in": "r²SCAN", "starting_structure": "a calculated one from the Materials Project"}, "values": {"electron_frohlich_coupling": 3.81, "electron_polaron_binding_meV": 202, "electron_polaron_mass_m_e": 11, "hole_frohlich_coupling": 5.55, "hole_polaron_binding_meV": null, "hole_polaron_mass_m_e": null, "mean_longitudinal_polar_phonon_meV": 52}, "ground_state": {"method": "r²SCAN", "program": "dft", "energy_above_hull_meV_per_atom": 0, "magnetic_order": "none"}, "notes_on_the_results": {"notes": ["ε∞ is 6.15 and ε₀ is 16.4, and 1/ε∞ − 1/ε₀, as a mean over directions, is 0.0998. The longitudinal polar modes that screen most lie between 16 and 109 meV. One mean stands for them only roughly.", "Electrons, at a point near k = (0.22, 0.44, 0): the conductivity mass is 3.5, and α uses ⟨√m⟩² = 4.4. Summed over the polar modes, α is 3.81, and with a mean phonon of 50 meV the length √(ħ/2mω) is 4.1 Å. The polaron is bound by 202 meV, and its mass is 11. With the band's anisotropy, the coupling is taken to add to the polaron's mass as α = 4.51 would in a round band. By direction and band, the masses run from about 2.0 to 25 or more, so one mass stands for them only roughly. So heavy a carrier, with so short a length, may really be a small polaron, which this model doesn't describe. Another valley at the zone-boundary point k = (0, 0, 0.5), 0.05 eV further from the gap, is left out.", "Holes, at a point near k = (0.64, 0.38, 0.07): the conductivity mass is 7.4, and α uses ⟨√m⟩² = 9.4. Summed over the polar modes, α is 5.55, and with a mean phonon of 50 meV the length √(ħ/2mω) is 2.8 Å. The polaron is bound by 308 meV, and its mass is 82. With the band's anisotropy, the coupling is taken to add to the polaron's mass as α = 6.66 would in a round band. By direction and band, the masses run from about 3.7 to 34 or more, so one mass stands for them only roughly. The polaron's binding and mass count as no value, since so strongly coupled a carrier may well trap itself and hop, which a large polaron's model doesn't describe."]}, "run_times": {"this_property": ["r²SCAN DFPT Γ-point phonons, permittivity and Born charges with their ground state (20 atoms, 80 k-points, further k-points of its own for the field's response): 7 s on one H100 GPU.", "r²SCAN single point with band energies, 2 runs (20 atoms, 60 k-points, bands at 393 k-points): 46 s each on 16 vCPUs (AMD EPYC).", "r²SCAN single point with band energies, 5 runs (20 atoms, 60 k-points): from 19 s (bands at 1 k-point) to 25 s (bands at 15 k-points) on 4 vCPUs (AMD EPYC), summing to 1.9 min.", "Together these used 32 vCPU-minutes and 7 s of an H100."]}}